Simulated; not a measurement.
{"material": "amorphous Y₀.₆Si₀.₄O₁.₂₄N₀.₃₁ on 4H-SiC", "family": "amorphous insulators on GaN and silicon carbide", "design": {"channel": "4H-SiC", "host": "Y", "guest": "Si", "share": 0.4, "nitrogen": 0.2}, "what": "one cell of amorphous Y₀.₆Si₀.₄O₁.₂₄N₀.₃₁", "formula": "Y25N13O52Si17", "method": "Quenched from the melt with the learned potential PET-MAD, which also gave the vibrations, and relaxed with its cell in r²SCAN (our DFT code). The gap with vibrations is from one snapshot, so its difference from the gap at rest is noisy. A gap is at Γ. It passes over one filled level for every 20 anions, and up to as many empty ones that are spread over fewer than ten atoms. The optical permittivity is from r²SCAN in VASP.", "check_against_measurements": {"summary": "Barriers for holes were compared with 18 photoemission values from three groups, mostly of simple oxides on GaN. A change of insulator within one group's values was 0.63 eV off, against 1.03 eV for predicting no change, but among the metal oxides alone it was hardly better than predicting no change. Barriers for electrons failed the same check (1.6 eV off, no better than no change), and oxynitrides, the interface's own dipole and the other properties are unchecked.", "properties": {"barrier for holes": {"bar": "missed, with an error in a change of 0.63 eV, where 0.5 was allowed and predicting no change gives 1.03", "least_change_taken_as_resolved": "0.65 eV"}}, "failed": {"barrier for electrons": "an error in a change of 1.63 eV, against a bar of 0.50 and 1.60 for predicting no change"}}, "known_limit": "Against 12 measured cases on GaN and SiC, ten of this method's conduction edges were within about 0.8 eV, as often high as low. MgO's was about 3 eV too low, and that of an oxide of Al and Ti 1.5 eV too high. So a change in the barrier for electrons between insulators was no better than predicting none.", "caveats": ["By our own rule, a cell is partly crystallised if its cations' strongest Bragg peak is over half a perfect crystal's. Glassy ones have 0.15 to 0.4 of it, and some lie between.", "The hybrid's gaps of these glasses can miss those of real films by about 2 eV either way. Silica's is 9.9 eV against a measured 8.9 (Afanas'ev and Stesmans, 2000), and MgO's barriers on GaN are 2.3 eV for holes and 0.1 for electrons, against a measured 1.2 and 2.8 (Supardan and colleagues, 2019)."], "quench_ps": 13.8, "partly_crystallised": false, "density_g_cm3": 4.313, "optical_permittivity_zz": 3.623, "gap_ev": {"r2scan": 4.33, "hse06": 5.248, "dielectric_dependent_pbe0": 6.217, "dielectric_dependent_pbe0_with_vibrations": 6.023}, "cations": {"Si": {"anions_around": 4.0, "median_bond_angstrom": 1.671}, "Y": {"anions_around": 6.96, "median_bond_angstrom": 2.354}}, "largest_force_left_ev_angstrom": 0.026, "structure_from_learned_potential": {"lattice_angstrom": [[11.29, 0.0, 0.0], [0.0, 11.29, 0.0], [0.0, 0.0, 11.29]], "sites_fractional": [["Y", 0.8907, 0.4154, 0.076], ["Si", 0.7607, 0.8241, 0.3123], ["Y", 0.4963, 0.3108, 0.5293], ["O", 0.6056, 0.4065, 0.3787], ["Si", 0.0254, 0.9559, 0.9593], ["O", 0.8058, 0.131, 0.7049], ["Si", 0.4874, 0.1928, 0.2383], ["Y", 0.0751, 0.8354, 0.195], ["O", 0.4251, 0.7916, 0.2946], ["N", 0.059, 0.2283, 0.4636], ["O", 0.7555, 0.468, 0.199], ["Y", 0.8761, 0.1927, 0.8703], ["Y", 0.8448, 0.0245, 0.1562], ["O", 0.6721, 0.0233, 0.0667], ["O", 0.0445, 0.2919, 0.148], ["O", 0.1724, 0.138, 0.2679], ["O", 0.8957, 0.9959, 0.9081], ["N", 0.4035, 0.2991, 0.3114], ["Si", 0.1321, 0.8387, 0.4681], ["Y", 0.8781, 0.767, 0.6102], ["Si", 0.0099, 0.0914, 0.4133], ["Si", 0.8084, 0.1074, 0.5631], ["O", 0.8828, 0.8474, 0.2379], ["O", 0.494, 0.4967, 0.1787], ["Y", 0.3479, 0.6425, 0.1977], ["N", 0.1499, 0.4891, 0.4245], ["O", 0.016, 0.565, 0.2343], ["Si", 0.6086, 0.0171, 0.4106], ["Y", 0.2335, 0.8991, 0.7033], ["O", 0.9285, 0.0368, 0.5251], ["O", 0.3047, 0.6282, 0.5682], ["Y", 0.8175, 0.7812, 0.8969], ["N", 0.8064, 0.2206, 0.083], ["N", 0.1488, 0.9297, 0.8802], ["O", 0.3537, 0.4295, 0.9005], ["O", 0.515, 0.6666, 0.7208], ["Y", 0.5456, 0.8838, 0.1408], ["O", 0.691, 0.7096, 0.2491], ["Y", 0.1897, 0.3318, 0.3025], ["Y", 0.3481, 0.5382, 0.7393], ["O", 0.8318, 0.3897, 0.8727], ["O", 0.4577, 0.6961, 0.0562], ["O", 0.9394, 0.612, 0.4667], ["N", 0.0527, 0.5138, 0.9882], ["Y", 0.146, 0.2875, 0.6476], ["Y", 0.4957, 0.3118, 0.9343], ["O", 0.4927, 0.1779, 0.6695], ["O", 0.5863, 0.1593, 0.3526], ["N", 0.6795, 0.9477, 0.2974], ["O", 0.2219, 0.1975, 0.0529], ["Y", 0.1818, 0.3602, 0.9468], ["Y", 0.2903, 0.0187, 0.0097], ["O", 0.0521, 0.2653, 0.8275], ["O", 0.6213, 0.6232, 0.5208], ["O", 0.4528, 0.935, 0.9815], ["O", 0.0963, 0.9675, 0.3939], ["O", 0.2908, 0.7262, 0.8082], ["N", 0.7448, 0.5682, 0.7296], ["O", 0.257, 0.1123, 0.6688], ["Y", 0.7478, 0.2843, 0.2861], ["Si", 0.0559, 0.598, 0.3819], ["O", 0.0664, 0.8351, 0.5949], ["O", 0.2218, 0.4698, 0.1583], ["Si", 0.285, 0.5141, 0.4818], ["Y", 0.4503, 0.7376, 0.4747], ["Y", 0.3127, 0.9743, 0.3301], ["N", 0.6814, 0.0392, 0.5382], ["O", 0.8004, 0.5853, 0.969], ["O", 0.1634, 0.4638, 0.7539], ["O", 0.3733, 0.1638, 0.8691], ["O", 0.9139, 0.118, 0.3086], ["O", 0.6108, 0.4711, 0.9233], ["Si", 0.4772, 0.4351, 0.306], ["Y", 0.1229, 0.7111, 0.9047], ["Si", 0.7372, 0.5026, 0.8643], ["Y", 0.9728, 0.4932, 0.7687], ["O", 0.4299, 0.0651, 0.2061], ["N", 0.0432, 0.0357, 0.0882], ["O", 0.3138, 0.3892, 0.5641], ["O", 0.785, 0.7771, 0.4438], ["N", 0.1217, 0.7335, 0.3655], ["O", 0.9656, 0.3799, 0.612], ["O", 0.8853, 0.3976, 0.3775], ["O", 0.6538, 0.7804, 0.9894], ["O", 0.6524, 0.18, 0.8965], ["Si", 0.1092, 0.1608, 0.1389], ["Si", 0.6705, 0.1653, 0.0422], ["Si", 0.3849, 0.1093, 0.7367], ["Y", 0.4765, 0.7785, 0.8832], ["N", 0.5635, 0.2429, 0.1187], ["O", 0.9705, 0.6903, 0.7806], ["O", 0.5344, 0.45, 0.6582], ["O", 0.4263, 0.9667, 0.7394], ["N", 0.3968, 0.5378, 0.3824], ["O", 0.9864, 0.8192, 0.0092], ["Si", 0.6112, 0.576, 0.6578], ["Si", 0.9366, 0.3191, 0.486], ["O", 0.2497, 0.9058, 0.1659], ["O", 0.4807, 0.9619, 0.4446], ["Si", 0.1102, 0.5531, 0.1202], ["Y", 0.6395, 0.023, 0.7318], ["Y", 0.6355, 0.5992, 0.0898], ["Y", 0.7617, 0.5677, 0.3821], ["O", 0.7499, 0.8592, 0.7338], ["O", 0.8105, 0.2386, 0.4984], ["O", 0.1713, 0.6841, 0.1021], ["O", 0.2716, 0.8665, 0.5026]]}, "structure_after_r2scan": {"lattice_angstrom": [[11.404, 0.263, -0.043], [0.263, 11.081, -0.127], [-0.043, -0.127, 11.325]], "sites_fractional": [["Y", 0.8939, 0.4139, 0.0757], ["Si", 0.7569, 0.8262, 0.3218], ["Y", 0.5033, 0.2847, 0.5239], ["O", 0.6048, 0.4038, 0.3799], ["Si", 0.0232, 0.9487, 0.9659], ["O", 0.8087, 0.126, 0.702], ["Si", 0.4883, 0.1984, 0.2134], ["Y", 0.0753, 0.8313, 0.2004], ["O", 0.4361, 0.8032, 0.3181], ["N", 0.0522, 0.2135, 0.4753], ["O", 0.7601, 0.4695, 0.2007], ["Y", 0.8816, 0.1865, 0.8658], ["Y", 0.8402, 0.0199, 0.1584], ["O", 0.6724, 0.0203, 0.0664], ["O", 0.0279, 0.2896, 0.1715], ["O", 0.1765, 0.1316, 0.2671], ["O", 0.8957, 0.9908, 0.9103], ["N", 0.4081, 0.3037, 0.2973], ["Si", 0.1454, 0.8351, 0.4692], ["Y", 0.8908, 0.779, 0.6053], ["Si", 0.0006, 0.0825, 0.4183], ["Si", 0.8011, 0.1161, 0.5604], ["O", 0.8827, 0.8494, 0.2568], ["O", 0.498, 0.513, 0.1905], ["Y", 0.3474, 0.6662, 0.206], ["N", 0.1499, 0.4785, 0.4237], ["O", 0.0251, 0.5672, 0.2305], ["Si", 0.6011, 0.0471, 0.3998], ["Y", 0.2355, 0.8959, 0.7102], ["O", 0.9098, 0.0231, 0.5161], ["O", 0.2904, 0.624, 0.572], ["Y", 0.8163, 0.7786, 0.8933], ["N", 0.801, 0.2179, 0.0818], ["N", 0.1462, 0.9229, 0.8868], ["O", 0.3591, 0.4307, 0.8956], ["O", 0.5074, 0.6639, 0.7075], ["Y", 0.5462, 0.8884, 0.1385], ["O", 0.698, 0.712, 0.2489], ["Y", 0.2013, 0.3301, 0.291], ["Y", 0.349, 0.5336, 0.7355], ["O", 0.8308, 0.3826, 0.8735], ["O", 0.461, 0.7093, 0.0669], ["O", 0.9458, 0.6261, 0.4569], ["N", 0.0549, 0.5057, 0.986], ["Y", 0.1495, 0.2877, 0.6425], ["Y", 0.5041, 0.3068, 0.8961], ["O", 0.4831, 0.1908, 0.6999], ["O", 0.6044, 0.1706, 0.3114], ["N", 0.6673, 0.9479, 0.3055], ["O", 0.1969, 0.1957, 0.0557], ["Y", 0.1962, 0.3499, 0.9368], ["Y", 0.2863, 0.0162, 0.0243], ["O", 0.0516, 0.2676, 0.8205], ["O", 0.6234, 0.609, 0.5215], ["O", 0.448, 0.9369, 0.9774], ["O", 0.0956, 0.9622, 0.3955], ["O", 0.2935, 0.7228, 0.811], ["N", 0.7397, 0.5653, 0.7357], ["O", 0.2556, 0.1084, 0.6717], ["Y", 0.7594, 0.2899, 0.285], ["Si", 0.0626, 0.5968, 0.3778], ["O", 0.0784, 0.8348, 0.5948], ["O", 0.2275, 0.4594, 0.1507], ["Si", 0.2818, 0.5074, 0.4822], ["Y", 0.4463, 0.7142, 0.488], ["Y", 0.3168, 0.9837, 0.3351], ["N", 0.6635, 0.0787, 0.5331], ["O", 0.8016, 0.5822, 0.9708], ["O", 0.1674, 0.4624, 0.7541], ["O", 0.3505, 0.1662, 0.8781], ["O", 0.9114, 0.1167, 0.3096], ["O", 0.6106, 0.4728, 0.9247], ["Si", 0.4787, 0.4391, 0.3085], ["Y", 0.1254, 0.7048, 0.9024], ["Si", 0.7354, 0.5002, 0.8672], ["Y", 0.974, 0.4868, 0.7791], ["O", 0.4265, 0.0678, 0.1933], ["N", 0.0377, 0.0275, 0.0978], ["O", 0.3199, 0.3805, 0.5589], ["O", 0.7717, 0.779, 0.4545], ["N", 0.1386, 0.7263, 0.3652], ["O", 0.9707, 0.3917, 0.6107], ["O", 0.8905, 0.4023, 0.3824], ["O", 0.6511, 0.7771, 0.9821], ["O", 0.6638, 0.1661, 0.8863], ["Si", 0.0954, 0.1575, 0.1483], ["Si", 0.6694, 0.1637, 0.034], ["Si", 0.3777, 0.1086, 0.7472], ["Y", 0.4783, 0.7739, 0.8847], ["N", 0.5476, 0.2421, 0.0856], ["O", 0.9695, 0.6903, 0.779], ["O", 0.5404, 0.4364, 0.6595], ["O", 0.4305, 0.9659, 0.7408], ["N", 0.3907, 0.5409, 0.3871], ["O", 0.9843, 0.8124, 0.0137], ["Si", 0.6117, 0.5651, 0.6578], ["Si", 0.9394, 0.3212, 0.4901], ["O", 0.2567, 0.8881, 0.1741], ["O", 0.4628, 0.0585, 0.4371], ["Si", 0.1161, 0.5474, 0.1149], ["Y", 0.6394, 0.0274, 0.7309], ["Y", 0.6349, 0.5984, 0.0937], ["Y", 0.7647, 0.5713, 0.3856], ["O", 0.7531, 0.863, 0.7292], ["O", 0.8137, 0.2491, 0.5036], ["O", 0.1745, 0.6788, 0.0975], ["O", 0.2801, 0.8695, 0.5061]]}, "run_times": ["r²SCAN and HSE06 on the channel's crystal in our DFT code (8 atoms): 8 s on 16 vCPUs (Intel Xeon).", "melt, quench and vibrations of the glass with PET-MAD, 6 runs (107 atoms): 1,632 to 2,508 s each on 4 vCPUs (AMD EPYC).", "r²SCAN relaxation of the glass in our DFT code, 6 runs (107 atoms): 101 to 307 s each on 16 vCPUs (AMD EPYC, Intel Xeon).", "levels of the glass in our DFT code, once with HSE06 and twice with dielectric-dependent PBE0, 6 runs (107 atoms): 181 to 461 s each on 16 vCPUs (AMD EPYC, Intel Xeon).", "melt and quench of the insulator on the channel with PET-MAD, 10 runs (281 atoms): 1,162 to 1,492 s each on 16 vCPUs (AMD EPYC).", "r²SCAN relaxation of the stack in our DFT code, 10 runs (377 atoms): 168 to 832 s each on 16 vCPUs (AMD EPYC, Intel Xeon)."]}